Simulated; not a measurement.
{"step": "MoO2F2* → MoOF2* + O*", "covered_by": "C2H5*, 4 in the cell, or 3.6 a nm²", "face": "Mo(110)", "about": "Part of a network of reactions for the thermal atomic layer deposition of Mo on itself. The slab was cut from the crystal at rev-vdW-DF2's lattice (a = 3.149 Å), and is 6.7 Å thick, with its lowest 50% of atoms held. In rev-vdW-DF2's tests of this slab with Cl, CO and an adatom, a finer k-mesh than the energies' moved an energy of adsorption by up to 0.03 eV (1.5%), a wider cell (where the site was the same) by 0.02 eV (0.8%), and more held layers by 0.02 eV (0.9%), where the percentages are of those energies' mean size. ", "method": "Plane-wave PAW DFT in our DFT code. rev-vdW-DF2 made the structures and vibrations, from starts that learned potentials proposed, and r²SCAN+rVV10, optB88-vdW and RPBE are single points on those structures. optB88-vdW is close kin to rev-vdW-DF2, so their agreement shows little. RPBE has no dispersion, so it binds large fragments too weakly, to the slab and to each other. A star marks what is adsorbed. Energies are electronic, with no zero-point energy unless they say so. PET-MAD ran with D3 dispersion. The slab is Mo64, with its lowest 32 atoms held, in a cell of 1.12 nm² by 22.5 Å, with a dipole correction. Its k-mesh is 2×2 shifted for structures and 3×3 for energies, which are extrapolated from a Gaussian smearing of 0.2 eV. Each energy had a search for lower electronic states. rev-vdW-DF2's also tested for a magnet, and the other methods have spin only where it found one. In a bond or a structure the slab's atoms are marked (s) and the layer's (l), and z is from the slab's highest atom under the layer alone. Atoms count as bonded within 1.22 times the sum of their covalent radii plus 0.1 Å, and hollows of different stacking aren't told apart. Wavenumbers are with the slab held still, so by the reduced mass the stretch of a bond to one of its atoms is too low, by up to about half where that atom is much the lighter. The layer is held still too, so the stretch of a heavy atom's bond to one of its light atoms can be several times too low. The layer's copies are spectators, and whatever the equation names is added to them. Every structure has that same count, which stay whole on the slab but are arranged anew, and its energy is taken against the layer alone, as its own search arranged it, which needn't be the lowest way. What is added can squeeze the spectators into the rest of a small cell, which can cost more than on a wide face at this coverage. Only a metal atom that is added, bare or in a complex, may bond to spectators, and not if one of its ligands is their like. Any other bond to one counts as another species, and so as another step. Whether such a layer would form, or last at a process's temperature, isn't tested here. Each reactant and product is at its lowest found, in a cell of its own with the whole layer. But MoO2F2* was sought by landing the free molecule, so a lower form may lie behind a barrier. A path may pass through such a form, and the values still count from the given one.", "the_layer_alone_in_rev-vdW-DF2": {"copies_by_their_bonds": {"C to 1 Mo; C to 3 Mo; H to 1 Mo (×3)": 4}}, "search": "The learned potential PET-MAD began 18 scans and 40 guesses with the bonds half made, tried tops in 80 further arrangements of the spectators, and refined the lowest. A further search put DFT's top on the clean face among the spectators. DFT tried only the lowest few paths, and a lower one may exist. Moves between sites, of the spectators too, are taken to be faster than the step.", "known_errors": ["Against 15 barriers of small molecules on Ru, Rh, Ir and NiAl, derived from measurements (three are those of functionals that match molecular beams, one of them RPBE), the mean absolute error was 0.41 eV (46% of the mean size) in rev-vdW-DF2, 0.50 (55%) in r²SCAN+rVV10, 0.35 (39%) in optB88-vdW and 0.16 (18%) in RPBE. On average rev-vdW-DF2 put the 7 from the gas 0.56 eV (77%) too low, the 5 splittings on the surface 0.29 eV (31%) too low and the 3 recombinations 0.28 eV (22%) too high. In rev-vdW-DF2, 29 differences between them of over 0.2 eV (0.87 on average) were 58% off, and 86% had the right sign. So rev-vdW-DF2 missed our pass mark (0.2 eV and 25%, with differences under 50% off and 85% right in sign). RPBE met it. Trends between faces are barely tested. No measured case had a halogen, a precursor or a large ligand, or was on Mo or a silicide.", "In all 26 whole reactions that were checked against tabulated enthalpies (of metal halides, carbonyls and RuO₄), all four methods put the way from the gaseous precursor to the film too far uphill, by a mean 1.6 to 1.9 eV a molecule (47% to 57% of the mean size). Their spread doesn't show this error, and how it's shared among the steps is unknown.", "That check is of clean faces. Among spectators only two values were checked, water's binding among O on Ru and CO's barrier to burning among O on Rh (with 0.44 of a layer, against the measured 0.5), and the mean absolute error was 0.18 eV (20% of the mean size) in rev-vdW-DF2, 0.33 (37%) in r²SCAN+rVV10, 0.18 (21%) in optB88-vdW and 0.27 (30%) in RPBE. These are too few for a pass.", "A lower arrangement may exist. A fragment that is no step's reactant has seldom had such a start.", "Of 161 random states and tops on covered faces, a search twice as long from another seed found one lower by over 0.1 eV for 29 (18%), by 1.12 eV at most, and only a higher one for 25. It found one for 1 of the 2 that had none.", "In 14 random cases with no spin in the narrower cells, VASP's r²SCAN+rVV10 gave the saddles' heights over their two ends within 0.008 eV of this program's on average (1.0% of their mean size), and 0.04 eV at worst."], "outcome": "The top is a saddle that was converged on DFT's forces, with a negative curvature along its mode. DFT relaxations from its two sides gave the structures before and after it. Those could stop at 0.05 eV/Å, so either may be a shelf and no true minimum.", "top_above_the_reactants_eV": {"covered": {"rev-vdW-DF2": 0.29, "r²SCAN+rVV10": 0.27, "optB88-vdW": 0.3, "RPBE": 0.2, "range": "0.10 eV, 38% of their mean size (0.03 eV without RPBE)"}, "clean": {"rev-vdW-DF2": 0.22, "r²SCAN+rVV10": 0.19, "optB88-vdW": 0.18, "RPBE": 0.19}}, "top_above_the_free_molecule_eV": {"covered": {"rev-vdW-DF2": -3.63, "r²SCAN+rVV10": -4.18, "optB88-vdW": -3.75, "RPBE": -1.84, "range": "2.34 eV, 70% of their mean size (0.55 eV without RPBE)", "signs": "agree"}, "clean": {"rev-vdW-DF2": -3.84, "r²SCAN+rVV10": -4.35, "optB88-vdW": -3.9, "RPBE": -2.32}}, "rise_of_the_top_from_the_clean_face_eV": {"rev-vdW-DF2": 0.21, "r²SCAN+rVV10": 0.17, "optB88-vdW": 0.15, "RPBE": 0.48, "range": "0.33 eV, 131% of their mean size (0.06 eV without RPBE)", "signs": "agree"}, "entrance": "PET-MAD pressed the molecule through the layer onto the slab and lifted it off in several ways, and DFT relaxed only the highest point of the lowest one or two, with the height of its centre held and springs that keep its bonds from stretching far, which can raise it. A point whose layer then moved by over 0.8 Å is passed over, so the easiest way in may be lower. It lay 5.0 Å from the slab, and at -0.36 eV against the free molecule in rev-vdW-DF2. So no clear barrier over the gas was seen, but the potential may hide one further in.", "rates": {"about": "By transition-state theory, at kT/h over the highest in free energy of the top and the two sides, with no tunnelling, diffusion or count of equivalent paths. Where two fragments meet, a constant is per site, and is to be multiplied by both coverages. The adsorbate's atoms vibrate harmonically on a rigid slab, with imaginary modes and those under 50 cm⁻¹ raised to that, which understates the entropy of what is loosely bound. They leave out the layer's own vibrations and the entropy of its arrangements. The products apart have no energy here, so no rise to them is counted.", "°C": [200, 300, 400], "forward": {"rev-vdW-DF2_zero_point_change_to_the_top_eV": -0.02, "rev-vdW-DF2_prefactor_over_the_top_at_300_°C_per_s": "6.9e+12", "log10_rate_constant_per_s": {"rev-vdW-DF2": [10.0, 10.5, 10.9], "r²SCAN+rVV10": [10.2, 10.7, 11.0], "optB88-vdW": [9.9, 10.4, 10.8], "RPBE": [10.9, 11.2, 11.5], "range": [1.0, 0.8, 0.7], "range_without_RPBE": [0.3, 0.3, 0.2]}}, "from_the_gas": {"about": "Of an ideal gas that is trapped at every collision, and then either leaves or takes this step, on 15 sites a nm². It assumes a free way to where the path begins, which may be a ready hole in the layer, so the real chance may be orders of magnitude lower.", "collisions_per_site_and_s_at_10_Pa": [6300.0, 5700.0, 5300.0], "log10_chance_per_collision_if_the_way_in_is_free": {"rev-vdW-DF2": [0.0, 0.0, 0.0], "r²SCAN+rVV10": [0.0, 0.0, 0.0], "optB88-vdW": [0.0, 0.0, 0.0], "RPBE": [0.0, 0.0, 0.0], "range": [0.0, 0.0, 0.0], "range_without_RPBE": [0.0, 0.0, 0.0]}}}, "in_rev-vdW-DF2": {"apart": {"MoO2F2*": "Mo to 4 Mo; O to 2 Mo (×2)"}, "along_the_path": {"before": {"eV_against_the_top_on_the_structures_mesh": -0.17, "parting_Mo1–O5_Å": 2.18, "bonded": "Mo to 4 Mo; O to 2 Mo; O to 3 Mo"}, "top": {"eV_against_the_top_on_the_structures_mesh": 0.0, "parting_Mo1–O5_Å": 2.81, "bonded": "Mo to 4 Mo; O to 2 Mo; O to 3 Mo"}, "after": {"eV_against_the_top_on_the_structures_mesh": -0.28, "parting_Mo1–O5_Å": 3.5, "bonded": "Mo to 4 Mo; F to 1 Mo; O to 2 Mo; O to 3 Mo"}}, "at_the_top": {"bonds_to_the_slab_Å": {"Mo1–Mo(s)": [2.37, 2.94, 3.16, 3.43], "O4–Mo(s)": [2.11, 2.21], "O5–Mo(s)": [2.04, 2.1, 2.13]}, "own_bonds_Å": {"Mo1–F2": 1.91, "Mo1–F3": 1.93, "Mo1–O4": 1.9}, "bader_charge_e": -2.03, "bader_charges_e": {"Mo1": 1.49, "F2": -0.67, "F3": -0.68, "O4": -1.07, "O5": -1.11}, "work_function_eV": {"the_layer_alone": 3.19, "with_it": 3.79}, "wavenumbers_cm-1": "54i 69 93 119 141 161 218 268 296 344 384 458 529 552 598", "to_the_nearest_spectators_Å": ["O4–H(l) 2.22", "O5–H(l) 2.38", "O4–H(l) 2.68"], "structure_Å": "Mo1 0.00 0.00 2.06; F2 -1.11 -1.00 3.25; F3 1.66 -0.59 2.85; O4 0.20 1.86 1.70; O5 -2.52 0.93 1.21; Mo(s) 2.57 -0.81 -0.07; Mo(s) 1.64 1.79 0.03; Mo(s) -0.12 -0.89 -0.14; Mo(s) -1.04 1.82 0.00; Mo(s) -2.79 -0.80 -0.01; Mo(s) -3.79 1.82 -0.12; H(l) 2.31 2.38 2.16; H(l) -3.55 -1.06 2.01; H(l) 0.38 4.51 2.06"}}, "doubts": ["Some of these results are doubtful; see the notes after them."], "notes_on_the_results": {"doubts": ["On PET-MAD 37 of 112 starts of MoO2F2* on the clean face broke up, so it may split as it lands. Its state is only the lowest that stayed whole."]}, "run_times": ["a search for a fragment's layers with the learned potential PET-MAD (141 atoms): 2,968 s on 16 vCPUs (AMD EPYC).", "anneals by molecular dynamics, and relaxations with a learned potential, and not DFT (92 atoms): 131 s on one shared H100.", "relaxations with a learned potential, and not DFT (92 atoms): 2 s on one shared H100.", "rev-vdW-DF2 relaxation of a slab in our DFT code, 5 runs (92 atoms): 56 to 97 s each on 16 vCPUs (AMD EPYC).", "rev-vdW-DF2 single point on a slab in our DFT code, with a search for lower electronic states, 4 runs (92 to 97 atoms): 44 to 1,581 s each on 16 vCPUs (AMD EPYC, Intel Xeon).", "a search for a fragment's poses with the learned potential PET-MAD (69 atoms): 888 s on 16 vCPUs (AMD EPYC).", "a search for a step's saddles with the learned potential PET-MAD, 3 runs (69 to 97 atoms): 551 to 3,332 s each on 16 vCPUs (AMD EPYC, Intel Xeon).", "a search for a fragment's poses among spectators with the learned potential PET-MAD (97 atoms): 1,121 s on 16 vCPUs (Intel Xeon).", "rev-vdW-DF2 search for a saddle and its ends in our DFT code, with the learned potential PET-MAD choosing the steps, 3 runs (97 atoms): 409 to 1,036 s each on 16 vCPUs (AMD EPYC, Intel Xeon).", "r²SCAN+rVV10 single point on a slab in our DFT code, with a search for lower electronic states, 2 runs (92 to 97 atoms): 461 to 528 s each on 16 vCPUs (Intel Xeon).", "optB88-vdW single point on a slab in our DFT code, with a search for lower electronic states, 2 runs (92 to 97 atoms): 78 to 193 s each on 16 vCPUs (AMD EPYC, Intel Xeon).", "RPBE single point on a slab in our DFT code, with a search for lower electronic states, 2 runs (92 to 97 atoms): 65 to 69 s each on 16 vCPUs (AMD EPYC, Intel Xeon).", "rev-vdW-DF2 force constants of an adsorbate by finite differences in our DFT code (97 atoms): 406 s on 16 vCPUs (AMD EPYC)."]}